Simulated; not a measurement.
{"formula": "Zn2GaO2N", "space_group": "Cmc2_1", "property": "point defect", "of": {"defect": "N vacancy"}, "method": {"name": "HSE06 supercell at one k-point, with the atoms held where r²SCAN left them after a search in PBEsol, and corrected for its size", "program": "VASP 6.6.1, with our DFT code for the band gap and the permittivities, and pydefect 0.10.1 for the correction", "known_error": "Seven anion vacancies' levels were 0.5 eV from measured ones on average."}, "notes": ["Charges from +3 to +1 were calculated, in a supercell of 72 atoms whose images lie 9.6 Å apart. There, at one mean-value k-point, away from Γ, VASP relaxed seven defect structures with PBEsol, and then, with r²SCAN, the best at each charge that the defect held. A relaxation stops, often at its first step in the second functional, once it is predicted to gain under 4 meV more in the first or 8 meV in the second, and that gain is counted. One that runs out of steps may have up to 50 meV left. The size correction (after Kumagai and Oba) uses a static permittivity of 9.2 to 10.6 by axis.", "The remaining notes are on the crystal's structure and ground state.", "The gap of an oxide of Zn, Cd, In or tetravalent Sn in r²SCAN is often half the real one."], "caution": "Some of these results are doubtful; see the notes after them.", "values": {"host_band_gap_eV": 2.64, "stable_charges": null, "transition_levels": [{"charges": "+3/+1", "above_valence_band_eV": 0.67, "below_conduction_band_eV": 1.97}, {"charges": "+1/0", "above_valence_band_eV": null, "below_conduction_band_eV": null}]}, "structure": {"cell": {"a": 9.607, "b": 5.59, "c": 5.229}, "sites": [["Zn", "8b", 0.1613, 0.1707, 0], ["Ga", "4a", 0, 0.3443, 0.4941], ["O", "8b", 0.1602, 0.1729, 0.6118], ["N", "4a", 0, 0.3433, 0.1331]], "relaxed_in": "r²SCAN", "starting_structure": "a calculated one from the Alexandria database"}, "ground_state": {"method": "r²SCAN", "program": "our DFT code", "energy_above_hull_meV_per_atom": 18, "magnetic_order": "none"}, "notes_on_the_results": {"notes": ["VASP then ran HSE06 on three of the defect's structures and on the perfect cell, with the atoms held. Those are the states that were stable in r²SCAN or might become so, and the hybrid hasn't tested any other charge. The valence-band top is the perfect cell's highest level, moved by r²SCAN's step from its k-point to the true top, and the gap of 2.6 eV is HSE06's by our DFT code.", "The study in r²SCAN has these doubts. With the Fermi level at the valence-band top, O on N's site and a distant vacancy of O together cost 2.0 eV less, so there this vacancy may turn into such a pair. No charge more negative than +1 was calculated. The defect may rearrange again to take more carriers, so which of those are stable isn't known. The hybrid ran only on its structures, so a level beside a charge of 0 isn't settled here either.", "As the Fermi level rises through the gap, the defect's charge seems to go from +3 to +1, then 0. (+3/+1) lies 0.67 eV above the valence-band top and 1.97 eV below the conduction-band bottom. It takes more than one electron at once (negative U), and there the charge +2 lies 0.21 eV higher. (+1/0) is shallow: no supercell had that charge, and a hydrogen-like model with a calculated band mass of 0.2 free-electron masses binds it by roughly 0.028 eV. No negative state was found to be stable in the gap.", "Counting from the valence-band top, the study from r²SCAN's energies, in the same gap, has (+3/+1) at 0.64 eV; (+1/0) shallow, about 0.028 eV from the conduction-band bottom by a hydrogen-like model. Not all of that study's levels are settled.", "At a charge of +3, its 2 nearest Ga (at first 1.89 Å away) move about 0.5 Å outwards, and its 2 nearest Zn (at first 1.95 Å away) move about 0.45 Å outwards. At a charge of +1, its 2 nearest Ga (at first 1.89 Å away) move about 0.05 Å inwards, and its 2 nearest Zn (at first 1.95 Å away) move about 0.05 Å inwards.", "No run was made at a charge of 0, so a deeper state there isn't ruled out. No run was made at a negative charge, since the search stops where PBEsol shows no level of the defect's own for more electrons, so such a state isn't ruled out. No search was made for a distortion that traps its electron on the host's atoms, and one so light is taken to stay free.", "HSE06 often makes so wide a gap too narrow, by a few tenths of an eV or, in the widest, by over 2 eV, so levels may lie further from one edge or both than is given, and one just inside the true gap may be missed."]}, "run_times": {"this_property": ["Our DFT code, r²SCAN single point (12 atoms, 72 k-points): 18 s on 4 vCPUs (AMD EPYC 7R43).", "Our DFT code, HSE06 single point (12 atoms, 64 k-points): 21 s on 16 vCPUs (AMD EPYC).", "Our DFT code, r²SCAN single point with band energies (12 atoms, 126 k-points, bands at 4 k-points): 10 s on 4 vCPUs (Intel Xeon Platinum 8375C).", "Our DFT code, r²SCAN DFPT Γ-point phonons, permittivity and Born charges with their ground state (12 atoms, 5×5×5 k-mesh, further k-points of its own for the field's response): 4.1 min on 4 vCPUs (Intel Xeon Platinum 8488C).", "pydefect, finite-size charge corrections, 13 runs: 2 to 3 s each on 4 vCPUs (AMD EPYC), summing to 34 s.", "Its runs, timed or not, include those on the perfect crystal, and the semilocal search for the defect's structures."]}}